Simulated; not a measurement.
{"material": "OsO₂ on InGaP₂(110)", "family": "metallic compounds on III–V and II–VI semiconductors", "design": {"semiconductor": "InGaP2", "face": "(110)", "contact": "OsO2"}, "name": "OsO₂ on InGaP₂(110)", "semiconductor": "InGaP2", "semiconductor_face": "(110)", "contact": "OsO2", "contact_structure": "relaxed from COD 9007542", "contact_space_group": "P4_2/mnm", "spin": "none, so any magnetic order is left out", "terminating_element": null, "segregated_element": null, "method": "Periodic cells of alternating semiconductor and contact, each with two interfaces and its own orientation of the contact, which takes the strain. The learned potential PET-MAD chose each cell's endings and arrangement. Our DFT code then relaxed all but the semiconductor's middle in r²SCAN (PAW, 480 eV). A barrier joins r²SCAN's Fermi level to the bulk's HSE06 band edges through the electrostatic potential in that middle, with spin–orbit coupling in the valence edge. It and the interface energy are means of the cell's two interfaces. The interface energy is against the bulk semiconductor and the strained contact, whose strain energy is the learned potential's, at the chemical potentials given, which are in the middle of any range that is left free, and against the pure element for any added atoms. That with no reservoir has each cell at the potentials that favour it least, of those that the two crystals allow with the difference between the two mixed elements held as given. A relaxation has settled once its forces are under 0.12 eV/Å and the next step promises under 0.03 eV, or once they are under 0.35 eV/Å and two steps have gained under 0.03 eV.", "check_against_measurements": {"summary": "This method failed its comparison with measurements on such contacts. Against 47 published barriers of cleanly laid contacts on III–V crystals, nearly all pure metals and two on an antimony-covered face, it was 0.30 eV off (root mean square), and 0.19 eV too low on average. The difference between two contacts on one crystal was 0.22 eV off, which is worse than the 0.17 eV of predicting none, though the difference between two semiconductors under one metal did beat that. These compounds, the ordered alloys and interface energies are unchecked. So these values are this method's, and aren't known to be a real contact's.", "properties": {}}, "notes": ["every interface is clean and at 0 K; the search lets the outer 3 to 4 Å of each crystal mix, which for a reactive metal can take up most or all of the contact, as that may be only 11 Å thick", "the search is short and can miss the lowest arrangement, and the barriers have no image lowering or band bending", "the k-mesh is shifted to leave out the zone's centre, so states at a band's very edge aren't sampled; a negative barrier means that the Fermi level lies in the band, and its size is rough", "VASP supplied the band edges' small steps from the k-mesh to the true extrema, and the spin–orbit shift", "the two mixed elements' chemical potentials differ as the energies of formation of InP and GaP do, or as nearly as the contact allows", "InGaP₂ is an ordered crystal, which stands for the alloy with equal parts"], "caution": "Some of these results are doubtful; see the notes after them.", "electron_barrier_eV": 0.92, "hole_barrier_eV": 0.81, "hse06_band_gap_eV": 1.73, "interface_energy_J_per_m2": -1.94, "interface_energy_with_no_reservoir_J_per_m2": -0.44, "values_are": "means over the cells", "cells_without_a_result": 0, "barrier_standard_error_eV": 0.97, "barrier_standard_error_is": "from the difference between a cell's two interfaces", "chemical_potentials_against_the_elements_eV": {"In": -0.35, "Ga": -0.64, "P": -0.35, "Os": -1.57, "O": -0.79}, "cells": [{"contact_face": "(100)", "contact_strains_percent": [4.2, 2.5], "area_angstrom2": 45.7, "formula": "Ga16In14O46Os18P28", "electron_barrier_eV": 0.92, "hole_barrier_eV": 0.81, "interface_energy_J_per_m2": -1.94, "rough_electron_barriers_at_the_semiconductors_upper_and_lower_faces_from_the_field_in_its_middle_eV": [-0.05, 1.9], "k_mesh": [6, 4, 1], "largest_force_eV_per_angstrom": 0.106, "relaxation_settled": true, "thickest_mixed_layer_angstrom": 1.7, "contact_atoms": 64, "contact_atoms_over_3.6_angstrom_from_the_semiconductors": 37, "structure_from_the_learned_potential": {"lattice_angstrom": [[0.0, 5.714, 0.0], [-8.004, 0.0, 0.0], [-3.981, 1.769, 43.111]], "species": ["O", "O", "O", "O", "O", "O", "Os", "Os", "Os", "O", "O", "O", "O", "O", "O", "Ga", "Ga", "In", "O", "In", "O", "P", "P", "P", "P", "Ga", "Ga", "In", "In", "P", "P", "Ga", "P", "Ga", "P", "P", "In", "P", "In", "Ga", "P", "Ga", "P", "P", "In", "P", "In", "Ga", "P", "Ga", "P", "P", "In", "P", "In", "Ga", "P", "Ga", "P", "P", "P", "In", "In", "Ga", "P", "Ga", "P", "In", "In", "P", "P", "O", "O", "Ga", "P", "P", "Ga", "O", "O", "O", "O", "O", "O", "Os", "Os", "Os", "O", "O", "O", "O", "O", "O", "Os", "Os", "Os", "O", "O", "O", "O", "O", "O", "Os", "Os", "Os", "O", "O", "O", "O", "O", "O", "Os", "Os", "Os", "O", "O", "O", "O", "O", "O", "Os", "Os", "Os"], "cartesian_positions_angstrom": [[-2.421, 5.869, -16.99], [-7.793, 2.098, -16.979], [-5.109, 3.939, -16.956], [-7.776, 4.967, -16.547], [-2.462, 2.984, -16.501], [-5.085, 1.107, -16.488], [-6.937, 0.935, -15.706], [-1.604, 4.667, -15.688], [-4.287, 2.755, -15.616], [-3.448, 4.465, -14.907], [-0.755, 0.527, -14.764], [-6.013, 2.418, -14.73], [-0.818, 3.678, -14.341], [-6.173, 5.465, -14.308], [-3.505, 1.631, -14.083], [-4.373, 5.699, -13.817], [-7.782, 5.375, -13.263], [-1.667, 2.252, -12.942], [-7.802, 1.402, -12.584], [-6.125, 2.615, -12.222], [-2.745, 3.858, -12.103], [-4.187, 4.396, -11.872], [-7.988, 4.098, -11.43], [-2.031, 1.265, -10.246], [-5.955, 1.274, -9.986], [-0.006, 5.783, -9.871], [-4.003, 5.704, -9.84], [-1.988, 2.768, -8.166], [-6.014, 2.88, -8.042], [-3.968, 4.348, -7.922], [-0.028, 4.395, -7.922], [-4.002, 0.0, -6.003], [-6.003, 1.308, -6.003], [0.0, 0.0, -6.003], [-2.001, 1.308, -6.003], [-4.002, 4.406, -4.002], [-6.003, 2.857, -4.002], [0.0, 4.406, -4.002], [-2.001, 2.857, -4.002], [-4.002, 0.0, -2.001], [-6.003, 1.308, -2.001], [0.0, 0.0, -2.001], [-2.001, 1.308, -2.001], [-4.002, 4.406, 0.0], [-6.003, 2.857, 0.0], [0.0, 4.406, 0.0], [-2.001, 2.857, 0.0], [-4.002, 0.0, 2.001], [-6.003, 1.308, 2.001], [0.0, 0.0, 2.001], [-2.001, 1.308, 2.001], [-4.002, 4.406, 4.002], [-6.003, 2.857, 4.002], [0.0, 4.406, 4.002], [-2.001, 2.857, 4.002], [-4.002, 0.0, 6.003], [-6.003, 1.308, 6.003], [0.0, 0.0, 6.003], [-2.001, 1.308, 6.003], [-3.999, 4.413, 8.011], [-0.008, 4.422, 8.064], [-6.006, 2.876, 7.959], [-2.002, 2.874, 7.968], [-3.982, 5.7, 10.011], [-5.993, 1.26, 9.938], [-0.044, 5.8, 10.037], [-2.033, 1.351, 9.999], [-6.083, 3.024, 11.656], [-1.879, 2.928, 11.947], [-3.994, 4.332, 11.997], [-7.981, 4.559, 12.127], [-6.789, 2.089, 13.389], [-1.569, 1.468, 13.445], [-4.421, 5.551, 13.933], [-6.032, 1.335, 14.467], [-2.385, 0.765, 14.522], [-7.932, 4.64, 14.573], [-1.734, 5.03, 14.911], [-7.183, 0.585, 15.31], [-5.129, 2.238, 15.323], [-4.567, 4.926, 15.732], [-7.448, 3.458, 15.878], [-2.159, 1.555, 15.887], [-5.595, 3.582, 16.78], [-0.241, 1.747, 16.793], [-2.924, 5.497, 16.813], [-3.748, 3.794, 17.595], [-1.067, 5.798, 17.595], [-6.464, 1.979, 17.655], [-6.388, 4.798, 18.045], [-1.098, 2.9, 18.054], [-3.776, 0.933, 18.086], [-5.589, 0.728, 18.911], [-2.911, 2.621, 18.9], [-0.245, 4.548, 18.883], [-2.07, 4.276, 19.733], [-7.409, 0.468, 19.743], [-4.736, 2.372, 19.749], [-4.741, 5.224, 20.198], [-2.069, 1.414, 20.198], [-7.41, 3.33, 20.187], [-2.912, 5.481, 21.035], [-0.248, 1.679, 21.033], [-5.586, 3.584, 21.034], [-3.758, 3.837, 21.875], [-1.088, 5.742, 21.876], [-6.428, 1.938, 21.871], [-3.754, 0.978, 22.327], [-1.089, 2.885, 22.327], [-6.427, 4.791, 22.328], [-5.584, 0.728, 23.164], [-2.913, 2.627, 23.167], [-0.248, 4.53, 23.17], [-2.071, 4.272, 24.009], [-7.407, 0.464, 24.007], [-4.738, 2.377, 23.999], [-4.743, 5.24, 24.457], [-2.062, 1.421, 24.46], [-7.414, 3.315, 24.46], [-2.913, 5.498, 25.296], [-0.245, 1.666, 25.304], [-5.59, 3.59, 25.291]]}, "structure_relaxed_in_r2scan": {"lattice_angstrom": [[0.0, 5.714, 0.0], [-8.004, 0.0, 0.0], [-3.963, 1.739, 43.064]], "species": ["O", "O", "O", "O", "O", "O", "Os", "Os", "Os", "O", "O", "O", "O", "O", "O", "Ga", "Ga", "In", "O", "In", "O", "P", "P", "P", "P", "Ga", "Ga", "In", "In", "P", "P", "Ga", "P", "Ga", "P", "P", "In", "P", "In", "Ga", "P", "Ga", "P", "P", "In", "P", "In", "Ga", "P", "Ga", "P", "P", "In", "P", "In", "Ga", "P", "Ga", "P", "P", "P", "In", "In", "Ga", "P", "Ga", "P", "In", "In", "P", "P", "O", "O", "Ga", "P", "P", "Ga", "O", "O", "O", "O", "O", "O", "Os", "Os", "Os", "O", "O", "O", "O", "O", "O", "Os", "Os", "Os", "O", "O", "O", "O", "O", "O", "Os", "Os", "Os", "O", "O", "O", "O", "O", "O", "Os", "Os", "Os", "O", "O", "O", "O", "O", "O", "Os", "Os", "Os"], "cartesian_positions_angstrom": [[-2.464, 5.908, -16.987], [-7.827, 2.132, -16.97], [-5.137, 3.983, -16.95], [-7.818, 4.989, -16.569], [-2.476, 3.026, -16.514], [-5.125, 1.148, -16.506], [-6.968, 0.969, -15.732], [-1.631, 4.702, -15.733], [-4.321, 2.778, -15.658], [-3.451, 4.447, -14.912], [-0.786, 0.578, -14.803], [-6.029, 2.428, -14.738], [-0.813, 3.758, -14.335], [-6.189, 5.476, -14.345], [-3.528, 1.613, -14.153], [-4.389, 5.673, -13.823], [-7.806, 5.343, -13.308], [-1.679, 2.198, -13.124], [-7.831, 1.386, -12.63], [-6.126, 2.57, -12.261], [-2.708, 3.764, -12.115], [-4.119, 4.385, -11.874], [-7.904, 4.133, -11.391], [-2.014, 1.281, -10.256], [-5.926, 1.254, -10.001], [-0.012, 5.802, -9.824], [-3.969, 5.68, -9.844], [-1.99, 2.756, -8.159], [-6.0, 2.873, -8.041], [-3.958, 4.343, -7.92], [-0.023, 4.377, -7.914], [-4.002, 0.0, -6.003], [-6.003, 1.308, -6.003], [0.0, 0.0, -6.003], [-2.001, 1.308, -6.003], [-4.002, 4.406, -4.002], [-6.003, 2.857, -4.002], [0.0, 4.406, -4.002], [-2.001, 2.857, -4.002], [-4.002, 0.0, -2.001], [-6.003, 1.308, -2.001], [0.0, 0.0, -2.001], [-2.001, 1.308, -2.001], [-4.002, 4.406, 0.0], [-6.003, 2.857, 0.0], [0.0, 4.406, 0.0], [-2.001, 2.857, 0.0], [-4.002, 0.0, 2.001], [-6.003, 1.308, 2.001], [0.0, 0.0, 2.001], [-2.001, 1.308, 2.001], [-4.002, 4.406, 4.002], [-6.003, 2.857, 4.002], [0.0, 4.406, 4.002], [-2.001, 2.857, 4.002], [-4.002, 0.0, 6.003], [-6.003, 1.308, 6.003], [0.0, 0.0, 6.003], [-2.001, 1.308, 6.003], [-3.995, 4.414, 8.029], [-0.005, 4.419, 8.067], [-6.001, 2.869, 7.967], [-2.0, 2.867, 7.976], [-3.97, 5.692, 10.041], [-5.987, 1.258, 9.952], [-0.039, 5.788, 10.049], [-2.023, 1.354, 10.018], [-6.076, 3.032, 11.662], [-1.856, 2.932, 11.972], [-3.985, 4.328, 12.042], [-7.966, 4.567, 12.142], [-6.776, 2.111, 13.399], [-1.536, 1.448, 13.435], [-4.41, 5.556, 13.999], [-6.027, 1.356, 14.485], [-2.355, 0.758, 14.522], [-7.909, 4.646, 14.623], [-1.724, 5.019, 14.888], [-7.179, 0.603, 15.318], [-5.122, 2.259, 15.332], [-4.586, 4.969, 15.789], [-7.436, 3.452, 15.921], [-2.154, 1.531, 15.88], [-5.599, 3.584, 16.822], [-0.246, 1.75, 16.809], [-2.924, 5.484, 16.845], [-3.756, 3.792, 17.621], [-1.083, 5.786, 17.619], [-6.467, 1.98, 17.676], [-6.406, 4.814, 18.056], [-1.114, 2.905, 18.051], [-3.796, 0.95, 18.079], [-5.59, 0.728, 18.915], [-2.912, 2.62, 18.905], [-0.247, 4.543, 18.887], [-2.066, 4.264, 19.75], [-7.407, 0.462, 19.757], [-4.731, 2.362, 19.767], [-4.738, 5.218, 20.177], [-2.064, 1.401, 20.178], [-7.408, 3.318, 20.166], [-2.919, 5.481, 21.032], [-0.253, 1.679, 21.027], [-5.591, 3.585, 21.029], [-3.772, 3.847, 21.876], [-1.105, 5.751, 21.876], [-6.445, 1.948, 21.873], [-3.773, 0.989, 22.287], [-1.106, 2.899, 22.289], [-6.445, 4.805, 22.285], [-5.591, 0.73, 23.132], [-2.918, 2.627, 23.138], [-0.252, 4.531, 23.142], [-2.069, 4.261, 23.994], [-7.407, 0.457, 23.985], [-4.74, 2.368, 23.976], [-4.741, 5.227, 24.394], [-2.066, 1.411, 24.406], [-7.414, 3.31, 24.4], [-2.919, 5.493, 25.259], [-0.253, 1.67, 25.261], [-5.593, 3.591, 25.246]]}}], "notes_on_the_results": {"notes": ["at electron barriers under 0.15 eV the Fermi level is inside r²SCAN's own conduction band, whose electrons may hold the barrier up", "at hole barriers under 0.21 eV the Fermi level is inside r²SCAN's own valence band, whose holes may hold the barrier up", "in its cell the two crystals have mixed, so the interface isn't abrupt: the barrier there is that of the mixed layer found, and not of the contact's own crystal and face, and the interface energy includes the heat of that reaction, as far as this thin cell and short search let it go", "the search could add or remove atoms at the chemical potentials given, as if from a reservoir, and the interface energy includes what that gained; had the two crystals been their only source, with pure elements left over or the alloy's proportions shifted, the same cells would give −0.44 J/m², or less if those elements reacted in turn"]}, "run_times": ["structure search with the learned potential PET-MAD (122 atoms): 697 s on 16 vCPUs (AMD EPYC).", "r²SCAN relaxation in our DFT code (122 atoms): 139 s on 16 vCPUs (Intel Xeon).", "r²SCAN single point in our DFT code (122 atoms): 989 s on 16 vCPUs (Intel Xeon)."]}